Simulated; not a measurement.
{"formula": "NiPt5", "space_group": "P4/mmm", "property": "surface energy and work function", "of": {"face": "(0 0 1)", "terminations": ["Pt, with Pt at 2.01 Å, Pt at 4.05 Å and Ni at 5.77 Å beneath it as cut", "Pt, with Pt at 2.04 Å and Ni at 3.76 Å beneath it as cut"]}, "method": {"name": "r²SCAN on a slab", "program": "dft", "known_error": "In our r²SCAN tests on four faces of Fe and Ni, work functions were 0.25 to 1.0 eV too low, and Fe's mean surface energy matched measurement; other magnets' are untested."}, "notes": ["The slab was started in the crystal's magnetic order, and no other was tried at the face.", "The surface stress is rough: in our test on one face of a metal, it went from 0.8 to 1.9 N/m with the mesh and the thickness.", "The moments are sizes, for each element's outermost atoms, however deep those lie. Each is within a sphere whose radius is about 0.4 of its atom's shortest bond, so a change in that bond at the face changes the value by that alone.", "The cut breaks 52.7 Pt–Pt (2.80 Å) bonds per nm², for the two new faces together.", "The slab's two sides differ, so its energy and stress are their means, and any pair of numbers is in the order of the terminations.", "The slab is bare and stoichiometric. A learned potential (PET-OMat) chose its cut and starting positions, from which r²SCAN relaxed it, with its middle held. A reconstruction may have been missed, and no other thickness was tried.", "The values leave out spin–orbit coupling.", "The remaining notes are on the crystal's structure and ground state.", "r²SCAN can give a metal moments that are too large, or that the real one lacks, and can choose the wrong order."], "caution": "The crystal's structure or ground state is in some doubt; see the notes after the results.", "values": {"mean_surface_energy_J_per_m2": 2.06, "work_function_eV": [5.77, 5.77], "mean_tensile_surface_stress_averaged_over_directions_N_per_m": 3.6, "outer_atoms_move_out_from_slab_middle_A": [{"Pt": -0.05}, {"Pt": -0.06}], "moment_within_spheres_of_topmost_atoms_μB": [{"Pt": 0.3, "Ni": 1.07}, {"Pt": 0.22, "Ni": 1.07}], "their_moment_within_spheres_in_the_crystal_μB": [{"Pt": 0.37, "Ni": 1.09}, {"Pt": 0.32, "Ni": 1.09}]}, "structure": {"cell": {"a": 2.756, "c": 11.534}, "sites": [["Ni", "1a", 0, 0, 0], ["Pt", "1d", 0.5, 0.5, 0.5], ["Pt", "2g", 0, 0, 0.326], ["Pt", "2h", 0.5, 0.5, 0.149]], "relaxed_in": "r²SCAN", "starting_structure": "a calculated one from the Alexandria database", "slab": {"atoms": 6, "thickness_A": 11.5, "surface_cell": {"a": 2.76, "b": 2.76, "gamma": 90.0}}}, "ground_state": {"method": "r²SCAN", "program": "dft", "energy_above_hull_meV_per_atom": 11, "magnetic_order": "ferromagnetic"}, "notes_on_the_results": {"notes": ["Another cut of this face gives 1.93 J/m², as the mean of its two sides.", "The remaining notes are on the crystal's structure and ground state.", "Another structure of this formula, one from Alexandria in space group Cmmm, lies 11 meV per atom below the crystal."]}, "run_times": {"this_property": ["The learned potential PET-OMat, first guess at the structure, which DFT may not use (6 atoms): 9 s on 4 vCPUs (AMD EPYC).", "The learned potential PET-OMat, screening and relaxations of candidate slabs, 3 runs (at most 96 atoms): from 35 s (1 face) to 3.9 min (14 faces) on 16 vCPUs (AMD EPYC), summing to 6.5 min.", "r²SCAN relaxation in a fixed cell, 6 runs (spin-polarised, cell with vacuum): from 14 s (6 atoms, 196 k-points, 4 steps) to 6.8 min (48 atoms, 28 k-points, 5 steps) on 16 vCPUs (AMD EPYC), summing to 15 min.", "r²SCAN single point, 8 runs (spin-polarised): from 20 s (6 atoms, 2,400 k-points) to 4.7 min (48 atoms, 60 k-points, cell with vacuum) on 16 vCPUs (AMD EPYC), summing to 15 min.", "r²SCAN single point, 2 runs (6 atoms, 400 k-points, spin-polarised, cell with vacuum): 49 s each on 4 vCPUs (AMD EPYC).", "Together these used 9.8 vCPU-hours.", "These runs were for 6 cuts of its faces together."]}}